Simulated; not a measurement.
{"formula": "Lu6Ge4O17", "space_group": "P2/c", "property": "lattice thermal conductivity", "of": {"temperature_K": 300}, "method": {"name": "the phonons' Boltzmann equation with three-phonon, four-phonon and isotope scattering, and wave-like tunnelling between branches, on forces from r²SCAN", "program": "The DFT code, phono3py 4.13 and FourPhonon 1.3, with our own scripts for the force constants", "known_error": "Our test against measurement left out runs that failed such a check."}, "notes": ["An element's sites are numbered in the order in which the structure lists them.", "Wavevectors q are in the reciprocal axes of the conventional cell.", "The remaining notes are on the crystal's structure and ground state.", "The gap in r²SCAN is typically 20 to 30% too narrow, by our tests."], "caution": "Some of these results are doubtful; see the notes after them.", "structure": {"cell": {"a": 10.89, "b": 6.868, "c": 10.528, "beta": 111.58}, "sites": [["Lu", "4g", 0.073, 0.1617, 0.4266], ["Lu", "4g", 0.3304, 0.4053, 0.6946], ["Lu", "4g", 0.4515, 0.2533, 0.0256], ["Ge", "4g", 0.117, 0.3613, 0.8967], ["Ge", "4g", 0.2764, 0.0761, 0.229], ["O", "2e", 0, 0.5296, 0.25], ["O", "4g", 0.0549, 0.1558, 0.9488], ["O", "4g", 0.1286, 0.1426, 0.2482], ["O", "4g", 0.1461, 0.4477, 0.5128], ["O", "4g", 0.2573, 0.1122, 0.6119], ["O", "4g", 0.2597, 0.3239, 0.8623], ["O", "4g", 0.344, 0.2764, 0.1722], ["O", "4g", 0.4005, 0.0222, 0.3872], ["O", "4g", 0.4855, 0.4229, 0.6126]], "relaxed_in": "r²SCAN", "starting_structure": "a measured one from the Crystallography Open Database"}, "values": {"conductivity_W_per_m_K": null}, "ground_state": {"method": "r²SCAN", "program": "dft", "energy_above_hull_meV_per_atom": 14, "magnetic_order": "none"}, "notes_on_the_results": {"notes": ["The conductivity isn't settled, since the mesh of phonons is too coarse for it.", "The solution itself came to 4.12 W/(m K), as a mean over directions. That and the figures below may be far off, and count as no values. The force constants were fitted to the forces in 70 randomly displaced supercells, with Born charges found by perturbation theory with r²SCAN.", "By direction, the solution came to 3.75 W/(m K) along a, 5.33 along b and 3.55 along c, and its principal values are 3.15, 3.89 and 5.33. The lowest lies 26° from the normal to a and b.", "The heat capacity is 2.32 MJ/(m³ K). In displacements as large as classical thermal motion's, the cubic forces are 15% of the harmonic ones. The strongest bonds set that figure, which says little of a loosely held atom. Over all the modes, most of which carry little heat, the phonons' widths are on average 1.6% of their frequencies. Four-phonon collisions make 4% of the scattering of those that carry the heat.", "Half of the heat is carried by phonons below 40 cm⁻¹, and nine tenths below 108, in a spectrum that reaches 890 and whose widest gap runs from 610 to 706. Half is carried by free paths of over 45 nm, in modes that hold 0.64% of the heat capacity. Half is carried by phonons that are faster than 2.4 km/s, and half by those that live longer than 20 ps. These medians follow whichever modes still carry the heat, so more scattering can raise them.", "By frequency, in steps of 20 cm⁻¹ from zero, the shares of the heat are 7, 35, 29, 13, 4, 3, 2 and 1%, with 5% above 160. By branch, counted from the lowest at each wavevector, the first 6 carry 28, 29, 9, 6, 4 and 4%, and the other 156 together 21%.", "These are the 8 modes with the largest shares of the heat on this mesh of 63 wavevectors, each with its number of equivalent wavevectors, its frequency, speed and lifetime, and their joint share: branch 2 at q = (0, 1/7, 0), ×2, 19 cm⁻¹, 2.7 km/s, 120 ps, 4.8%; branch 3 at q = (0, 1/7, 0), ×2, 39 cm⁻¹, 5.3 km/s, 30 ps, 4.6%; branch 1 at q = (1/3, 0, 0), ×2, 29 cm⁻¹, 2.5 km/s, 71 ps, 4.4%; branch 2 at q = (0, 1/7, 1/3), ×4, 40 cm⁻¹, 2.9 km/s, 29 ps, 4.0%; branch 2 at q = (1/3, 1/7, −1/3), ×4, 40 cm⁻¹, 2.8 km/s, 27 ps, 3.7%; branch 1 at q = (1/3, 1/7, 0), ×4, 32 cm⁻¹, 2.8 km/s, 28 ps, 3.5%; branch 1 at q = (1/3, 1/7, −1/3), ×4, 33 cm⁻¹, 2.4 km/s, 34 ps, 3.3%; branch 2 at q = (1/3, 1/7, 0), ×4, 39 cm⁻¹, 2.7 km/s, 27 ps, 3.2%. The modes nearest Γ also stand for the longer waves that the mesh misses, so their shares, and those of the lowest frequencies, depend on the mesh.", "It would be 4% higher without four-phonon scattering, the same with one isotope of each element, and the same by relaxation times, which treat every collision as resisting the flow. Tunnelling between modes gives 10% of it, or 0.42 W/(m K), which is left out of the shares of the heat above. Our own correction for the longest sound waves, which phono3py's mesh samples poorly, gives 17% of the conductivity. In grains of 100 nm, whose walls scatter every phonon, it is 2.72 W/(m K), or 66% as much. That includes 0.42 W/(m K) of tunnelling, which was calculated again with the walls' scattering added to the modes' widths. Of the heat in those grains, tunnelling aside, half is carried below 54 cm⁻¹ and nine tenths below 136, and the lowest three branches carry 52%. With tunnelling, the conductivity within such a grain is 2.40 W/(m K) along a, 3.43 along b and 2.43 along c. Tunnelling isn't calculated again for the mean values without four-phonon scattering and with one isotope of each element, but is held at 0.42 W/(m K).", "By the fitted force constants, the lowest optical mode at Γ is 44 cm⁻¹, moving the atoms mostly along b, with 71% of its kinetic energy on Lu (62% on Lu1), 16% on Ge (13% on Ge1) and 13% on O; and the lowest mode of the waves that double the cell, at q = (1/2, 0, 1/2), is 35 cm⁻¹, moving the atoms mostly along b, with 70% of its kinetic energy on Lu (29% on Lu1 and 25% on Lu2), 15% on Ge and 15% on O. Under 40 cm⁻¹ the fit can be off by tens of cm⁻¹, and can hide a weak instability. A mode can be low because its atoms are heavy, so these shares needn't show which atom is held most loosely.", "A separate calculation of its harmonic spectrum, by frozen waves, found no imaginary mode at its own wavevectors."]}, "run_times": {"this_property": ["Drawing of randomly displaced supercells: 8 s on 4 vCPUs (Intel Xeon).", "r²SCAN single point, 2 runs (270 atoms, 1 k-point): 3 s each on one H100 GPU.", "r²SCAN single point, 65 runs: from 39 s (162 atoms, 1 k-point) to 12 min (270 atoms, 1 k-point) on 4 vCPUs, summing to 3.3 h.", "r²SCAN single point, 7 runs: from 18 s (216 atoms, 1 k-point) to 2.4 min (270 atoms, 4 k-points) on 16 vCPUs, summing to 8.2 min.", "r²SCAN DFPT permittivity and Born charges with their ground state (54 atoms, 18 k-points, further k-points of its own for the field's response): 2.7 min on 16 vCPUs (AMD EPYC).", "phono3py and FourPhonon, phonon Boltzmann transport with three-phonon scattering and randomly sampled four-phonon processes, after a fit of force constants to given forces (54 atoms, 63 three-phonon q-points): 28 min on 16 vCPUs (AMD EPYC).", "Together these used 24 vCPU-hours and 6 s of an H100."]}}